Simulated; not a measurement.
{"formula": "BaSrCaSeO6", "space_group": "F-43m", "property": "piezoelectric response", "method": {"name": "r²SCAN, from the Berry phases and stresses of strained cells, the Born charges and the vibrations at Γ, at 0 K", "program": "dft", "known_error": "In our tests of r²SCAN on three crystals like wurtzite, d₃₃ was 2 to 20% from the measured one, and a soft crystal's coefficients, or those whose electrons' and atoms' parts largely cancel, can be much further off."}, "notes": ["The coefficients are the independent ones of one domain, in Voigt's notation, with x along a and y in the plane of a and b. e is for a held strain, and d for a free crystal. Both change sign in the inverted crystal.", "The remaining notes are on the crystal's structure and ground state.", "The gap in r²SCAN is typically 20 to 30% too narrow, by our tests."], "caution": "Some of these results are doubtful; see the notes after them.", "structure": {"cell": {"a": 8.111}, "sites": [["Ba", "4a", 0, 0, 0], ["Sr", "4b", 0.5, 0.5, 0.5], ["Ca", "4c", 0.25, 0.25, 0.25], ["Se", "4d", 0.75, 0.75, 0.75], ["O", "24g", 0.5273, 0.25, 0.25]], "relaxed_in": "r²SCAN", "starting_structure": "a calculated one from the Materials Project"}, "values": {"largest_longitudinal_e_C_per_m2": 0.99, "largest_longitudinal_d_pC_per_N": 8.2, "largest_shear_d_pC_per_N": 14.3, "size_of_hydrostatic_d_pC_per_N": 0.0, "largest_longitudinal_g_mV_m_per_N": 46.5, "largest_thickness_coupling_k2_percent": 2.8, "largest_shear_thickness_coupling_k2_percent": 6.9, "largest_clamped_film_e31f_C_per_m2": 1.08, "largest_harvesting_figure_GPa": 6.8, "e_C_per_m2": {"e14": -0.86}, "d_pC_per_N": {"d14": -14.3}, "elastic_constants_GPa": {"C11": 247, "C12": 67.3, "C44": 60.2}}, "ground_state": {"method": "r²SCAN", "program": "dft", "energy_above_hull_meV_per_atom": 10, "magnetic_order": "none"}, "notes_on_the_results": {"notes": ["The longitudinal e is largest in size along [111], at −0.99 C/m². Of that, +0.04 comes from the electrons with the atoms held, and −1.03 from the atoms' shifts, to which the vibration at 100 cm⁻¹ (78% Sr and 10% O, by kinetic energy) gives −1.00.", "A plate's most nearly longitudinal thickness vibration has a coupling k² of up to 2.8%, with the plate's normal along [111]. Along it, the static permittivity with the cell held is 18.6, and the stiffness against stretching is 207 GPa. A shear thickness vibration's k² is up to 6.9%, with the normal along [110]. Its motion is along (x, y, z) = (0.00, 0.00, 1.00), with an e of 0.86 C/m² in size and a stiffness at zero field of 60.2 GPa. The static permittivity along that normal is 18.6.", "In a film that its substrate holds in the plane, the transverse coefficient e₃₁,f, which is the charge on its faces for a stretch in the plane, is up to 1.08 C/m² in size, with the film's normal along (x, y, z) = (0.41, 0.41, 0.82). With that normal, e₃₁,f is +1.08 C/m² for a stretch along (x, y, z) = (0.71, −0.71, 0.00), against +0.31 for one across that. Of the +1.08, −0.04 comes from the electrons with the atoms held, and +1.12 from the atoms' shifts, to which the vibration at 100 cm⁻¹ (78% Sr and 10% O, by kinetic energy) gives +1.09. The harvesting figure e₃₁,f²/ε is up to 6.8 GPa, with the normal along (x, y, z) = (0.41, 0.41, 0.82), where the film's relative permittivity is 19.3.", "In size, the largest longitudinal d is 8.2 pC/N, along [111]. The largest voltage coefficient g of a plate with electrodes on its faces, which is d over the free crystal's permittivity, both along its normal, is 46.5 mV m/N, along [111]. The largest shear coefficient of any cut is 14.3 pC/N in size, with the field along [001], and the shear in the plane normal to the field. The crystal isn't polar, so an equal pressure on all sides gives no polarisation.", "The lowest vibration at Γ, at 31 cm⁻¹, is too near zero to tell whether the crystal would distort.", "The remaining notes are on the crystal's structure and ground state.", "Learned potentials relaxed some other structures of this formula and put them higher, and DFT didn't calculate them, so one may still be lower."]}, "run_times": {"this_property": ["r²SCAN DFPT Γ-point phonons, permittivity and Born charges with their ground state (10 atoms, 4×4×4 k-mesh, further k-points of its own for the field's response): 39 s on 4 vCPUs (AMD EPYC).", "r²SCAN single point with Berry-phase polarisation, 3 runs (10 atoms, 5×5×5 k-mesh): 7 to 12 s each on 4 vCPUs (AMD EPYC), summing to 30 s.", "Together these used 4.6 vCPU-minutes."]}}